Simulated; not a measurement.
{"formula": "CaCrO(AsO4)", "space_group": "P2_12_12_1", "property": "refractive index and optical absorption", "method": {"name": "r²SCAN+U by independent particles, moved to HSE06's gap, without excitons, local fields, phonons or spin–orbit coupling", "program": "dft", "known_error": "We have no test on magnets, and in our tests on 54 other crystals with direct gaps over 1.2 eV, it missed the refractive index measured below the gap by 3% on average."}, "notes": ["In a magnet one shift for all transitions is crude, and those within an ion's own shell, which colour many such crystals, are missing. Its magnetic order, with its orbitals, has less symmetry than the given structure, and so adds to any difference between polarisations. Domains, or warmth, would average that part out.", "The onsets share the error of HSE06's gap. In our tests on 44 magnetic insulators of 3d metals, HSE06 missed the measured gap, mostly an edge of absorption, by 0.7 eV on average, and was usually too wide.", "The remaining notes are on the crystal's structure and ground state.", "In our tests on oxides, the gap in r²SCAN with a U missed measured ones by 0.5 eV on average, and was about as often too wide as too narrow.", "r²SCAN+U can choose the wrong magnetic order, or give one to a crystal that really has none."], "caution": "The crystal's structure or ground state is in some doubt; see the notes after the results.", "structure": {"cell": {"a": 5.898, "b": 7.33, "c": 8.861}, "sites": [["Ca", "4a", 0.0201, 0.2214, 0.164], ["Cr", "4a", 0.2473, 0.2543, 0.5039], ["As", "4a", 0.0151, 0.5723, 0.7174], ["O", "4a", 0.0032, 0.1241, 0.4058], ["O", "4a", 0.0066, 0.8833, 0.8956], ["O", "4a", 0.0752, 0.7384, 0.5936], ["O", "4a", 0.2387, 0.0946, 0.6943], ["O", "4a", 0.2473, 0.5594, 0.8307]], "relaxed_in": "r²SCAN+U (U = 1 eV on Cr)", "starting_structure": "a calculated one from the Materials Project"}, "values": {"refractive_index_at_long_wavelengths": 1.87, "electronic_permittivity": 3.51, "refractive_index_at_589_nm": 1.91, "refractive_index_at_589_nm_by_polarisation": {"along a": 1.97, "along b": 1.85, "along c": 1.9}, "birefringence_at_long_wavelengths": 0.109, "birefringence_at_589_nm": 0.118, "abbe_number": 37, "onset_of_direct_absorption_at_1_per_μm_eV": 4.31, "onset_above_band_gap_eV": 0.67, "onset_of_direct_absorption_at_10_per_μm_eV": 5.32, "direct_absorption_at_589_nm_per_μm": 0, "efficiency_of_an_ideal_solar_cell_0.5_μm_thick_by_direct_absorption_percent": 0.1}, "ground_state": {"method": "r²SCAN+U", "program": "dft", "energy_above_hull_meV_per_atom": 68, "magnetic_order": "antiferromagnetic"}, "notes_on_the_results": {"notes": ["Every transition is moved up by 1.55 eV, which makes the least direct gap 3.64 eV, as in HSE06. That is also its band gap.", "The transition across r²SCAN+U's least direct gap is forbidden or nearly so: its Kane energy 2|p|²/m is under 0.01 eV. The first transition at that point whose mean Kane energy is 1 eV or more lies 1.73 eV higher.", "Direct absorption that is under 1 per μm, but can still matter in a thick piece, begins at the least direct gap of 3.64 eV.", "Some polarisation reaches 1 per μm at 4.29 eV, and at 4.46 eV all of them do, a spread of 0.17 eV. By axis, it is first reached at 4.46 eV along a, 4.31 eV along b and 4.29 eV along c.", "Up to 11 eV, the mean ε₂, smoothed by 0.1 eV, has peaks of 3.4 at 7.9 eV and 3.5 at 8.7 eV.", "The remaining notes are on the crystal's structure and ground state.", "The crystal's relaxation moved far from the starting structure.", "In its magnetic order, a distortion shifts atoms by up to 0.02 Å, which is averaged out in the structure that is given."]}, "run_times": {"this_property": ["HSE06 single point with band energies (64 atoms, 8 k-points, bands at 4 k-points, spin-polarised): 2.6 min on 32 vCPUs (Intel Xeon).", "r²SCAN+U single point with independent-particle optics (64 atoms, 64 k-points, 528 bands, k·p interpolation between the k-points, spin-polarised): 5.1 min on 16 vCPUs (AMD EPYC).", "r²SCAN+U single point with independent-particle optics (64 atoms, 64 k-points, 1 k-point for the optics, 167 empty bands, spin-polarised): 7.5 min on 16 vCPUs (Intel Xeon).", "Together these used 4.8 vCPU-hours."]}}